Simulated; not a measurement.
{"formula": "Sc9GaAl2", "space_group": "P4/mmm", "property": "magnetic moments under pressure", "method": {"name": "r²SCAN, from cells of slightly less and more volume with the shape and atoms relaxed, at 0 K", "program": "dft", "known_error": "In our tests of r²SCAN on three strongly magnetic metals, the net moment's fall with pressure was within 12% of the measured one in two of them, but three times too small in YFe₂, and in 29 crystals whose d ln m/d ln V was 1 or more, another meta-GGA found no magnetic order in half, and typically differed by a factor of two in the rest."}, "notes": ["The remaining notes are on the crystal's structure and ground state.", "r²SCAN can give a metal moments that are too large, or that the real one lacks, and can choose the wrong order."], "values": {"log_moment_slope_with_log_volume": 0.61, "hydrostatic_bulk_modulus_GPa": 65.5}, "structure": {"cell": {"a": 4.423, "c": 13.278}, "sites": [["Sc", "1a", 0, 0, 0], ["Sc", "2e", 0, 0.5, 0.5], ["Sc", "2g", 0, 0, 0.3318], ["Sc", "4i", 0, 0.5, 0.1646], ["Ga", "1c", 0.5, 0.5, 0], ["Al", "2h", 0.5, 0.5, 0.3324]], "relaxed_in": "r²SCAN", "starting_structure": "a calculated one from the Alexandria database"}, "ground_state": {"method": "r²SCAN", "program": "dft", "energy_above_hull_meV_per_atom": 42, "magnetic_order": "ferromagnetic"}, "notes_on_the_results": {"notes": ["With 2% less and more volume (steps of 0.02 in ln V), and the shape and atoms relaxed, in the same magnetic order, the pressure changes by +1.35 and −1.27 GPa, which is a bulk modulus of 65.5 GPa. Each 1% of volume changes a by 0.34% and c by 0.33%.", "The integral of the spin density's size, which is 0.49 μB per atom, changes by −1.36% when squeezed and by +1.08% when stretched, so d ln m/d ln V is 0.61. The net moment changes by −0.063 and +0.046 μB per formula unit."]}, "run_times": {"this_property": ["r²SCAN relaxation in a fixed cell, 5 runs (12 atoms, 384 k-points, spin-polarised): from 19 s (1 step) to 28 s (2 steps) on 16 vCPUs (AMD EPYC), summing to 1.9 min."]}}